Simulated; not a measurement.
{"formula": "Al2SiO5", "space_group": "P-1", "property": "point defect", "of": {"defect": "Mg on Al's site", "site": ["Al", "2i", 0.4504, 0.7028, 0.6988]}, "method": {"name": "HSE06 supercell at one k-point, with the atoms relaxed from where r²SCAN left them after a search in PBEsol, and corrected for its size, with r²SCAN's changes of energy in a larger supercell of 224 atoms", "program": "VASP 6.6.1, with our DFT code for the band gap and the permittivities, and pydefect 0.10.1 for the correction", "known_error": "Only two deep acceptors' levels were checked, which were 0.06 and 0.13 eV deeper than measured; it binds localised holes less deeply than our study in r²SCAN, by up to 2 eV in the widest gaps; those tests had no larger supercell and no relaxation in the hybrid."}, "notes": ["This Mg has no valence electron left to give once the defect's charge is −1, so at +1 the further holes are on the host's atoms. Only the nearest neighbours are listed, so longer bonds may be left out. An element's sites are numbered in the order in which the structure lists them.", "The remaining notes are on the crystal's structure and ground state.", "The gap in r²SCAN is typically 20 to 30% too narrow, by our tests."], "caution": "Some of these results are doubtful; see the notes after them.", "structure": {"cell": {"a": 5.572, "b": 7.126, "c": 7.851, "alpha": 74, "beta": 89.98, "gamma": 78.88}, "sites": [["Al", "2i", 0.042, 0.3246, 0.296], ["Al", "2i", 0.1405, 0.9004, 0.3864], ["Al", "2i", 0.3357, 0.1115, 0.083], ["Al", "2i", 0.4504, 0.7028, 0.6988], ["Si", "2i", 0.2065, 0.7037, 0.065], ["Si", "2i", 0.3106, 0.2912, 0.6684], ["O", "2i", 0.0344, 0.2911, 0.0533], ["O", "2i", 0.0711, 0.2823, 0.5547], ["O", "2i", 0.1392, 0.8785, 0.6307], ["O", "2i", 0.1669, 0.8914, 0.1524], ["O", "2i", 0.2558, 0.4983, 0.2309], ["O", "2i", 0.2555, 0.501, 0.7249], ["O", "2i", 0.3192, 0.1223, 0.3151], ["O", "2i", 0.3711, 0.1094, 0.8532], ["O", "2i", 0.4352, 0.7167, 0.9354], ["O", "2i", 0.4549, 0.7249, 0.4546]], "relaxed_in": "r²SCAN", "starting_structure": "a measured one from the Crystallography Open Database"}, "values": {"host_band_gap_eV": 7.72, "stable_charges": null, "transition_levels": [{"charges": "+1/0", "above_valence_band_eV": null, "below_conduction_band_eV": null}, {"charges": "0/-1", "above_valence_band_eV": null, "below_conduction_band_eV": null}]}, "ground_state": {"method": "r²SCAN", "program": "our DFT code", "energy_above_hull_meV_per_atom": 0, "magnetic_order": "none"}, "notes_on_the_results": {"notes": ["Charges from +1 to −1 were calculated, in a supercell of 96 atoms whose images lie 9.6 Å apart. There, at one mean-value k-point, away from Γ, VASP relaxed 81 defect structures with PBEsol, and then, with r²SCAN, the best at each charge that the defect held. A relaxation stops, often at its first step in the second functional, once it is predicted to gain under 4 meV more in the first or 8 meV in the second, and that gain is counted. One that runs out of steps may have up to 50 meV left. The size correction (after Kumagai and Oba) uses a static permittivity of 7.7 to 8.3 by axis. Each of three sites of Al had its own search through the charges. The numbers here are for the site Al4, on which the defect costs least in r²SCAN, to within 0.05 eV, at a charge of 0. Of the four sites that Al has, only three were calculated.", "VASP then relaxed the perfect cell and four of the defect's structures in HSE06, on the same lattice. The perfect cell's atoms moved by up to 0.01 Å, which gained 0.01 eV, and the defect's structures were given the same moves beforehand. The valence-band top is the perfect cell's highest level, moved by r²SCAN's step from its k-point to the true top. The gap of 7.72 eV is HSE06's by our DFT code on r²SCAN's structure, plus the 0.02 eV by which relaxing widened it at the cell's k-point.", "With r²SCAN, VASP also relaxed the states that are stable or nearly so in a larger supercell, of 224 atoms whose images lie 13.2 Å apart, and corrected them likewise. That changed their energies by +0.01 eV at 0 and +0.02 eV at −1. HSE06 wasn't run in that cell, and its energies at those charges are given the same changes.", "As the Fermi level rises through the gap, the defect's charge seems to go from +1 to 0, then −1. (+1/0) isn't settled: at a charge of 0, the study in r²SCAN, with self-interaction taken out, traps its hole, and the hybrid binds it less than that study does, and by under 0.6 eV if at all, starting from a structure from that study. The charge of +1 may not be stable at all, since the state at a charge of 0 may lie lower. (0/−1) isn't settled: at a charge of 0, the study in r²SCAN, with self-interaction taken out, traps its hole, and the hybrid binds it less than that study does, and by under 0.6 eV if at all, starting from a structure from that study. Whatever that state's energy, the charges +1 and −1 cross 0.31 eV above the valence-band top and 7.41 eV below the conduction-band bottom, so the acceptor level is at least that deep.", "Counting from the valence-band top, the study from r²SCAN's energies, in HSE06's gap of 7.70 eV on r²SCAN's structure, has (0/−1) at 1.49 eV. That study's energy at a charge of 0 isn't plain r²SCAN's, whose self-interaction tends to spread a carrier. The trapped hole's energy is taken from its orbital, as calculated in the same structure without that carrier.", "At a charge of −1, it has 6 O at 1.99 to 2.05 Å, where Al had 6 O at 1.88 to 1.94 Å. At a charge of +1, it has 6 O at 1.90 to 2.11 Å, where Al had 6 O at 1.88 to 1.94 Å, and lies 0.3 Å off the site, and 2 O atoms have moved 0.6 to 0.7 Å off their sites, and two O have formed a bond of 1.49 Å.", "The defect's own relaxation in HSE06 gained 0.04 eV at +1 and 0.01 eV at −1. With self-interaction taken out, the study in r²SCAN traps a hole 1.49 eV from the valence-band top, at a charge of 0. Methods can differ by half an eV or more on such a carrier, even on one structure.", "The levels on the other sites are only for information, and are from r²SCAN's energies in the first supercell, counted from HSE06's valence-band top. On Al1 it costs 0.20 eV more in mid-gap, and has (0/−1) at 1.71 eV. On Al3 it costs 0.31 eV more in mid-gap, and has (0/−1) at 1.70 eV.", "These further numbers aren't settled. A state at a charge of 0 isn't counted, since a carrier is bound less than in r²SCAN with its self-interaction taken out. If it is counted, then by HSE06's own states, at +1, 0 and −1, (+1/0) lies 0.04 eV above the valence-band top, and (0/−1) lies 0.57 eV above the valence-band top.", "No starting structure put a second hole into the first one's distortion, so a state with two may lie lower than any here, which would deepen its level or add one.", "HSE06 often makes so wide a gap too narrow, by a few tenths of an eV or, in the widest, by over 2 eV, so levels may lie further from one edge or both than is given, and one just inside the true gap may be missed."]}, "run_times": {"this_property": ["Our DFT code, r²SCAN single point (32 atoms, 36 k-points): 6 s on 16 vCPUs (AMD EPYC).", "Our DFT code, HSE06 single point with band energies (32 atoms, 24 k-points, bands at 5 k-points): 2.2 min on 16 vCPUs (AMD EPYC).", "Our DFT code, r²SCAN single point with band energies (32 atoms, 72 k-points, bands at 4 k-points): 13 s on 16 vCPUs (AMD EPYC).", "Our DFT code, r²SCAN DFPT Γ-point phonons, permittivity and Born charges with their ground state (32 atoms, 36 k-points, further k-points of its own for the field's response): 88 s on 16 vCPUs (AMD EPYC).", "pydefect, finite-size charge corrections, 107 runs: 2 to 4 s each on 4 vCPUs (AMD EPYC), summing to 4.4 min.", "Its runs, timed or not, include those on the perfect crystal, and the semilocal search for the defect's structures."]}}